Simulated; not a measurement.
{"formula": "Sr3Si0.5Ge0.5O", "space_group": "Pnma", "property": "random alloy", "of": {"alloy": "Sr3Si1-xGexO", "x": 0.5}, "method": {"name": "r²SCAN+rVV10 on a special quasirandom cell of 120 atoms, at 0 K and without the entropy of mixing; the gap is HSE06's without spin–orbit coupling, self-consistent on one k-point, plus what a dense mesh adds in the end members, and with degenerate band edges averaged", "program": "The DFT code, and icet 4.0 for the arrangement", "known_error": "In our tests on 27 semiconductors to which it gave under 1 eV, HSE06 missed the measured gap by 0.2 eV on average; in 15 alloys, mostly of tetrahedral semiconductors, its bowing was 0.2 eV off on average."}, "values": {"band_gap_eV": 0.7, "band_gap_with_spin_orbit_eV": 0.67, "gap_type": "direct", "valence_top_at": "Γ", "conduction_bottom_at": "Γ", "bowing_at_this_x_eV": 0.06, "end_members_gaps_in_this_structure_eV": {"Sr3SiO": 0.7, "Sr3GeO": 0.73}, "mixing_energy_meV_per_atom": 0.0, "interaction_parameter_eV_per_shared_site": 0.0, "formation_energy_eV_per_atom": -1.583, "density_g_per_cm3": 4.31, "volume_Å3_per_atom": 25.38, "volume_above_vegards_law_percent": 0.0}, "structure": {"cell": {"a": 7.103, "b": 10.054, "c": 7.107}, "sites": [["Sr", "4c", 0.0067, 0.25, 0.0563], ["Sr", "8d", 0.2242, 0.0291, 0.7239], [{"Si": 0.5, "Ge": 0.5}, "4c", 0.4817, 0.25, -0.0043], ["O", "4a", 0, 0, 0]], "relaxed_in": "r²SCAN+rVV10", "starting_structure": "one between the relaxed Sr3SiO and Sr3GeO, both begun in the structure of Sr3SiO, which is a measured one from the Crystallography Open Database"}, "ground_state": {"method": "r²SCAN+rVV10", "program": "dft", "energy_above_hull_meV_per_atom": 0}, "notes_on_the_results": {"notes": ["The gap with spin–orbit coupling is HSE06's, less the 0.03 eV that the coupling takes from r²SCAN+rVV10's gap in this cell.", "The structure is the supercell's average, in Sr3SiO's symmetry, and the atoms lie up to 0.01 Å from its sites. A learned potential took the relaxation's first steps, and DFT finished it.", "The formation energy is relative to fcc Sr (ferromagnetic in r²SCAN+rVV10, unlike the real metal; the moments lower that metal by about 8 meV per Sr atom), diamond Ge, diamond Si and O₂ molecules."]}, "run_times": {"this_property": ["r²SCAN+rVV10 single point (20 atoms, 24 k-points, spin-polarised): 26 s on 4 vCPUs (AMD EPYC).", "r²SCAN+rVV10 single point (20 atoms, 72 k-points): 9 s on 16 vCPUs (AMD EPYC).", "r²SCAN+rVV10 relaxation (20 atoms, 36 k-points, 5 steps): 12 s on 16 vCPUs (AMD EPYC).", "r²SCAN+rVV10 single point with band energies, 2 runs (20 atoms, 54 k-points): 6 s (bands at 5 k-points) and 16 s (bands at 74 k-points) on 16 vCPUs (AMD EPYC).", "The learned potential PET-MAD, first guess at the structure, which DFT may not use (20 atoms): 14 s on 4 vCPUs (AMD EPYC).", "r²SCAN+rVV10 single point, 3 runs (20 atoms): from 33 s (48 k-points) to 52 s (24 k-points, spin-polarised) on 4 vCPUs (Intel Xeon), summing to 2.0 min.", "r²SCAN+rVV10 single point (20 atoms, 72 k-points): 11 s on 16 vCPUs (Intel Xeon).", "r²SCAN+rVV10 relaxation, 2 runs: 16 s (20 atoms, 36 k-points, 5 steps) and 5.3 min (120 atoms, 2×2×2 k-mesh, 4 steps) on 16 vCPUs (Intel Xeon).", "r²SCAN+rVV10 single point with band energies, 3 runs: from 6 s (20 atoms, 54 k-points, bands at 5 k-points) to 66 s (120 atoms, 1 k-point, bands at 1 k-point) on 16 vCPUs, summing to 97 s.", "r²SCAN+rVV10 single point with band energies, 2 runs (20 atoms, 6 k-points, bands at 1 k-point): 12 to 16 s each on 4 vCPUs (Intel Xeon).", "The learned potential PET-MAD, relaxations of the shaken end members, with the choice of their supercell (120 atoms): 42 s on 4 vCPUs (Intel Xeon).", "HSE06 single point with band energies, 2 runs (20 atoms, 32 k-points, bands at 1 k-point): 41 to 52 s each on 32 vCPUs (Intel Xeon).", "HSE06 single point with band energies, 2 runs (20 atoms, 6 k-points, bands at 1 k-point): 42 to 66 s each on 16 vCPUs (Intel Xeon).", "icet and the learned potential PET-MAD, search for a special quasirandom structure, and its relaxation to start DFT from (120 atoms): 49 s on 4 vCPUs (AMD EPYC).", "r²SCAN+rVV10+SOC single point with band energies, 3 runs (bands at 1 k-point): from 12 s (20 atoms, 6 k-points) to 4.5 min (120 atoms, 1 k-point) on 16 vCPUs (Intel Xeon), summing to 5.0 min.", "HSE06 single point with unfolded bands (120 atoms, 1 k-point, bands at 1 k-point): 61 min on 32 vCPUs (Intel Xeon).", "Together these used 37 vCPU-hours.", "Its runs, timed or not, include those on its pure end members."]}}